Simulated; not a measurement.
{"formula": "Y3AsTe2", "space_group": "Immm", "property": "relaxed structure and formation energy", "method": {"name": "r²SCAN+rVV10", "program": "dft"}, "notes": ["A learned potential took the relaxation's first steps, and DFT finished it. No distortion of lower symmetry was looked for, except any that an order of spins or orbitals brings, so the crystal may be unstable against one.", "The values with spin–orbit coupling rest on a further run, with no atom moved. All the others leave it out.", "The hull is built from a list of measured and predicted phases of these elements, in the same method. Most of those were relaxed by a learned potential and then loosely by DFT, which in a few left the potential's cell as it was.", "In our tests the cohesive energies of 22 transition metals missed by 0.4 eV per atom on average, and a compound carries its elements' errors in proportion.", "The states at the Fermi level are averaged over about 0.1 eV.", "A label such as Y1 counts that element's sites, in the structure's order.", "The formation energy is relative to hcp Y (ferromagnetic in r²SCAN+rVV10, unlike the real metal; the moments lower that metal by about 40 meV per Y atom), grey As and trigonal Te."], "caution": "Some of these results are doubtful; see the notes after them.", "structure": {"cell": {"a": 4.216, "b": 6.003, "c": 13.025}, "sites": [["Y", "2a", 0, 0, 0], ["Y", "4i", 0, 0, 0.3558], ["As", "2d", 0.5, 0, 0.5], ["Te", "4j", 0.5, 0, 0.174]], "relaxed_in": "r²SCAN+rVV10", "before_relaxation": {"source": "a calculated one from the Alexandria database", "space_group": "Immm", "cell": {"a": 4.233, "b": 6.027, "c": 13.137}, "sites": [["Y", "2a", 0, 0, 0], ["Y", "4i", 0, 0, 0.3559], ["As", "2d", 0.5, 0, 0.5], ["Te", "4j", 0.5, 0, 0.1739]]}}, "values": {"formation_energy_eV_per_atom": -1.688, "energy_above_hull_meV_per_atom": 30, "cohesive_energy_eV_per_atom": 5.2, "band_gap_eV": 0.0, "states_at_fermi_level_per_eV_per_atom": 0.41, "unenhanced_sommerfeld_coefficient_mJ_per_K2_per_mol_of_atoms": 0.96, "density_g_per_cm3": 6.01, "volume_Å3_per_atom": 27.47, "magnetic_order": "none", "formation_energy_with_spin_orbit_eV_per_atom": -1.682, "band_gap_with_spin_orbit_eV": 0.0, "states_at_fermi_level_with_spin_orbit_per_eV_per_atom": 0.41, "dimensions_of_bonding": 3, "is_polar": false, "nearest_neighbours_Å": {"Y–As": 2.82, "Y–Te": 3.03}, "neighbours": {"Y1": "2 As at 3.00 Å and 4 Te at 3.09 Å [YAs₂Te₄ octahedron, angles 86 to 94°]", "Y2": "2 As at 2.82 Å and 4 Te (2 at 3.03 and 2 at 3.17 Å) [YAs₂Te₄ octahedron, angles 83 to 97°]", "As": "6 Y (4 at 2.82 and 2 at 3.00 Å)", "Te": "6 Y (2 at 3.03, 2 at 3.09 and 2 at 3.17 Å)"}, "shortest_distances_of_other_pairs_Å": {"Y–Y": 3.76}, "lowest_mixture_of_other_formulas": [{"formula": "Y2AsTe", "space_group": "P6_3/mmc", "share_of_atoms": 0.667, "formation_energy_eV_per_atom": -1.787, "structure_is_by_analogy": true}, {"formula": "YTe", "space_group": "P6_3/mmc", "share_of_atoms": 0.333, "formation_energy_eV_per_atom": -1.578, "structure_is_by_analogy": true}], "energy_above_that_mixture_meV_per_atom": 30}, "notes_on_the_results": {"notes": ["Through its 2 As and 4 Te, each Y shares edges with 12 Y, and corners with 6 Y (Y–As/Te–Y 165 to 180°).", "Another structure of this formula, one from Alexandria in space group C2/m, lies 17 meV per atom below the crystal. That structure has a formation energy of −1.705 eV per atom and 27.5 Å³ per atom, and is listed with 12 atoms in its primitive cell. On its own mesh of k-points, that structure's gap is zero in r²SCAN+rVV10.", "The YTe in the mixture lies 35 meV per atom below a measured form, which is in space group Fm-3m (COD 9008769).", "No lower state came from starting with parallel spins."], "on_the_method": {"known_error": "On compounds with a large volume per atom in our tests, it missed measured formation enthalpies by 0.06 eV per atom and volumes by 1.7% on average. Its competing phases and elements may have used any of our builds. Put on one zero, their energies agreed within 0.13 meV per atom in nine of ten, but about one magnetic run in fifty ended in another state."}}, "run_times": {"relaxation_and_ground_state": ["The learned potential PET-MAD, first guess at the structure, which DFT may not use (6 atoms): 13 s on 4 vCPUs (Intel Xeon).", "r²SCAN+rVV10 single point, 5 runs (6 atoms): from 9 s (192 k-points, light settings) to 36 s (192 k-points, spin-polarised, light settings) on 4 vCPUs (Intel Xeon), summing to 1.8 min.", "r²SCAN+rVV10 relaxation, 2 runs (6 atoms, 5 steps): 11 s (240 k-points) and 14 s (540 k-points) on 16 vCPUs (Intel Xeon).", "r²SCAN+rVV10 single point with band energies (6 atoms, 320 k-points, bands at 233 k-points): 11 s on 16 vCPUs (Intel Xeon).", "r²SCAN+rVV10 single point with density of states (6 atoms, 135 k-points, 1,080-point k-mesh for the density of states): 11 s on 16 vCPUs (Intel Xeon).", "r²SCAN+rVV10+SOC single point with density of states (6 atoms, 135 k-points, 1,080-point k-mesh for the density of states): 19 s on 16 vCPUs (Intel Xeon).", "Together these used 25 vCPU-minutes."]}}